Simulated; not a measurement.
{"formula": "ZrSiS", "space_group": "P4/nmm", "property": "Seebeck coefficient against doping and temperature", "of": {"carriers": "holes"}, "method": {"name": "Boltzmann equation at a constant relaxation time, on r²SCAN's bands with spin–orbit coupling", "program": "The DFT code and BoltzTraP2 26.3.1", "known_error": "In our tests on six undoped semimetals at 300 K, it had the wrong sign in four, and missed the measured coefficients by 9 to 177 μV/K. In later tests with the DFT code on ScAs and WSi₂, whose bands overlap by over 1 eV, it had the right signs, and missed their small coefficients by up to 7 μV/K. Our only test on a doped crystal whose bands overlap by over 0.1 eV in r²SCAN was Cu₃SbSe₄, which is really a semiconductor, and there it missed measured coefficients by up to 340 μV/K."}, "notes": ["BoltzTraP2 interpolated the bands from 683 k-points that symmetry leaves distinct, and misses further points near the edges by about 11 meV.", "Each mass is that of one parabolic band with as many holes and the same conductivity or Seebeck coefficient. Those are of the holes alone, and count the undoped crystal's own among them.", "The values without an axis are for grains of all orientations side by side.", "While one sign of carrier conducts, the coefficient depends on how the relaxation time changes with energy, and not on its length. The second set of values has scattering in proportion to the density of states, which in doped crystals missed measurements by more, nearly always falling short, and sometimes had the wrong sign. Among undoped semimetals it had the measured sign in CoSi, NbP, NbAs, TaAs and ScAs, but on r²SCAN's bands not in Fe₂VAl.", "Doping only moves the Fermi level in the static crystal's bands, which is crude at 10²¹ per cm³. Phonon drag and polarons are left out, and whether the crystal can be so doped or so heated isn't calculated."], "caution": "Some of these results are doubtful; see the notes after them.", "structure": {"origin_choice": 2, "cell": {"a": 3.549, "c": 8.146}, "sites": [["Zr", "2c", 0.25, 0.25, 0.2684], ["Si", "2a", 0.75, 0.25, 0], ["S", "2c", 0.25, 0.25, 0.6228]], "relaxed_in": "r²SCAN", "starting_structure": "a measured one from the Crystallography Open Database"}, "values": {"net_doping_per_cm3": [1e+18, 1e+19, 1e+20, 1e+21], "seebeck_coefficient_microvolt_per_K": {"300 K": [5, 6, 18, 43], "600 K": [14, 15, 24, 59], "900 K": [20, 21, 27, 58]}, "seebeck_coefficient_with_scattering_by_density_of_states_microvolt_per_K": {"300 K": [2, 3, 6, 26], "600 K": [22, 22, 26, 44], "900 K": [34, 34, 37, 52]}, "seebeck_coefficient_by_axis_microvolt_per_K": {"a": {"300 K": [8, 9, 22, 43], "600 K": [18, 19, 28, 61], "900 K": [24, 25, 31, 60]}, "c": {"300 K": [-34, -34, -29, 26], "600 K": [-42, -42, -38, 16], "900 K": [-43, -43, -40, -3]}}, "conductivity_over_relaxation_time_1e18_per_ohm_m_s": {"300 K": [100, 100, 100, 210], "600 K": [130, 130, 140, 210], "900 K": [170, 170, 170, 220]}, "conductivity_over_relaxation_time_by_axis_1e18_per_ohm_m_s": {"a": {"300 K": [140, 140, 150, 310], "600 K": [190, 190, 190, 310], "900 K": [240, 240, 240, 320]}, "c": {"300 K": [24, 23, 22, 24], "600 K": [27, 27, 26, 25], "900 K": [30, 30, 29, 27]}}, "undoped_seebeck_coefficient_microvolt_per_K": {"300 K": 5, "600 K": 14, "900 K": 20}, "undoped_seebeck_coefficient_with_scattering_by_density_of_states_microvolt_per_K": {"300 K": 2, "600 K": 22, "900 K": 34}, "undoped_seebeck_coefficient_by_axis_microvolt_per_K": {"a": {"300 K": 8, "600 K": 18, "900 K": 24}, "c": {"300 K": -34, "600 K": -43, "900 K": -43}}, "undoped_conductivity_over_relaxation_time_1e18_per_ohm_m_s": {"300 K": 100, "600 K": 130, "900 K": 170}, "undoped_conductivity_over_relaxation_time_by_axis_1e18_per_ohm_m_s": {"a": {"300 K": 140, "600 K": 190, "900 K": 240}, "c": {"300 K": 24, "600 K": 27, "900 K": 30}}, "undoped_carriers_of_each_sign_per_cm3": {"300 K": 2.2e+20, "600 K": 3.4e+20, "900 K": 4.9e+20}, "fermi_level_below_the_valence_band_top_eV": {"300 K": [0.28, 0.29, 0.3, 0.42], "600 K": [0.29, 0.29, 0.3, 0.41], "900 K": [0.29, 0.29, 0.3, 0.41]}, "conductivity_mass_in_electron_masses": {"300 K": [0.12, 0.12, 0.12, 0.13], "600 K": [0.13, 0.13, 0.13, 0.15], "900 K": [0.14, 0.14, 0.15, 0.16]}, "seebeck_mass_in_electron_masses": {"300 K": [1.3, 1.4, 1.5, 1.6], "600 K": [1.4, 1.4, 1.4, 1.4], "900 K": [1.3, 1.3, 1.3, 1.2]}, "highest_power_factor_over_relaxation_time_1e10_W_per_m_K2_s": {"300 K": 41, "600 K": 75, "900 K": 74}, "doping_at_that_power_factor_per_cm3": {"300 K": 8e+20, "600 K": 1e+21, "900 K": 1e+21}, "seebeck_coefficient_at_that_power_factor_microvolt_per_K": {"300 K": 48, "600 K": 59, "900 K": 58}, "overlap_of_these_bands_eV": 0.39}, "ground_state": {"method": "r²SCAN", "program": "dft", "energy_above_hull_meV_per_atom": 0, "magnetic_order": "none"}, "notes_on_the_results": {"notes": ["The undoped crystal's own electrons and holes change the coefficient by 10 μV/K or more up to 10²⁰ per cm³ at 300 K, up to 10²¹ at 600 K and up to 10²¹ at 900 K, and the second set's often at heavier doping and lower temperature too. Those values hang on the overlap, and on giving electrons and holes the same relaxation time. r²SCAN can close a real gap.", "The bands have an overlap of 0.39 eV, against an overlap of 0.38 eV without spin–orbit coupling. A narrow gap or an overlap can change much with the method, and these results with it.", "Within 0.3 eV of their top, the valence bands have maxima at a point near k = (0.38, 0, 0.5) (4 valleys) and at a point near k = (0.31, 0.09, 0) (8 valleys, 0.24 eV lower). Here k is in the reciprocal axes of the conventional cell. Valleys with a barrier of under 15 meV between them count as one.", "If the real crystal has a gap, even HSE06 may leave it too narrow or closed, since the structure was relaxed without one, which can move the bonds that set it.", "The undoped values hang on the overlap, and the coefficient above all on the assumption that electrons and holes have the same relaxation time.", "The highest power factor is sought among the dopings of 10¹⁷ to 10²¹ per cm³ that give the coefficient the carriers' own sign, and leave the Fermi level within 0.5 eV of the overlap. At 600 and 900 K it is still rising at one of those limits. At 300, 600 and 900 K its coefficient is under 100 μV/K in size, so the carriers' own conduction of heat would leave a poor thermoelectric."]}, "run_times": {"this_property": ["r²SCAN+SOC single point with band energies, 4 runs (6 atoms, 486 k-points): from 9 s (bands at 50 k-points) to 19 s (bands at 265 k-points) on 16 vCPUs (AMD EPYC), summing to 57 s.", "BoltzTraP2, band interpolation and Boltzmann transport (6 atoms, 7 bands, 683 irreducible k-points): 27 s on 4 vCPUs (AMD EPYC).", "BoltzTraP2, band interpolation and search for valleys (6 atoms, 7 bands, 683 irreducible k-points): 23 s on 4 vCPUs (AMD EPYC).", "Together these used 19 vCPU-minutes."]}}